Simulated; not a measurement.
{"step": "CH2CCH2* → CH2CCH* + H*", "face": "Ru(0001)", "about": "Part of a network of reactions for the thermal atomic layer deposition of Ru on itself. The slab was cut from the crystal at rev-vdW-DF2's lattice (a = 2.711, c = 4.276 Å), and is 6.4 Å thick, with its lowest 50% of atoms held. In rev-vdW-DF2's tests of this slab with Cl, CO and an adatom, a finer k-mesh than the energies' moved an energy of adsorption by up to 0.01 eV (0.5%), a wider cell (where the site was the same) by 0.01 eV (0.6%), and more held layers by 0.07 eV (3.3%), where the percentages are of those energies' mean size.", "method": "Plane-wave PAW DFT in our DFT code. rev-vdW-DF2 made the structures and vibrations, from starts that learned potentials proposed, and r²SCAN+rVV10, optB88-vdW and RPBE are single points on those structures. optB88-vdW is close kin to rev-vdW-DF2, so their agreement shows little, and RPBE has no dispersion, so it binds large fragments too weakly. A star marks what is adsorbed. Each fragment is alone in its cell on a clean face, where a film that grows is crowded and rough. Energies are electronic, with no zero-point energy unless they say so. The slab is Ru64, with its lowest 32 atoms held, in a cell of 1.02 nm² by 22.5 Å, with a dipole correction. Its k-mesh is 2×2 shifted for structures and 3×3 shifted for energies, which are extrapolated from a Gaussian smearing of 0.2 eV. Each energy had a search for lower electronic states. rev-vdW-DF2's also tested for a magnet, and the other methods have spin only where it found one. Wavenumbers are with the slab held still, so by the reduced mass the stretch of a bond to one of its atoms is too low, by up to about half where that atom is much the lighter. Reactants and products are each at their lowest found, and apart, from runs that aren't among those timed here. Free molecules and solids were relaxed in rev-vdW-DF2 too, in cells and meshes of their own, and each method has one cutoff for them and the slab. Atoms count as bonded within 1.22 times the sum of their covalent radii plus 0.1 Å, and hollows of different stacking aren't told apart.", "search": "The learned potential PET-MAD began 18 scans and 40 guesses with the bonds half made, and refined the lowest, which it also tried at 24 other places. Another learned potential climbed from 32 copies of the lowest tops. DFT tried 4 of the lowest paths, and a lower one may exist. Moves between sites and conformers are taken to be faster than the step. One calculator jumped between all these structures, which is the likely cause of any warning on its trajectory's energy.", "known_errors": ["Against 15 barriers of small molecules on Ru, Rh, Ir and NiAl, derived from measurements (three are those of functionals that match molecular beams, one of them RPBE), the mean absolute error was 0.41 eV (46% of the mean size) in rev-vdW-DF2, 0.50 (55%) in r²SCAN+rVV10, 0.35 (39%) in optB88-vdW and 0.16 (18%) in RPBE. On average rev-vdW-DF2 put the 7 from the gas 0.56 eV (77%) too low, the 5 splittings on the surface 0.29 eV (31%) too low and the 3 recombinations 0.28 eV (22%) too high. In rev-vdW-DF2, 29 differences between them of over 0.2 eV (0.87 on average) were 58% off, and 86% had the right sign. So rev-vdW-DF2 missed our pass mark (0.2 eV and 25%, with differences under 50% off and 85% right in sign). RPBE met it. Trends between faces are barely tested. No measured case had a halogen, a precursor or a large ligand, or was on Mo or a silicide.", "A random 162 steps were searched again on PET-MAD alone, about three times as hard and from another seed. In rev-vdW-DF2 its top was over 0.1 eV lower (about 14% of a typical barrier) in 24, and that much higher in 11. Only 10 of the lower ones were converged saddles that lead to the products, and those were at most 0.5 eV lower.", "As a test of the program alone, VASP made r²SCAN+rVV10 single points on the same structures for 1099 steps of smaller fragments without spin. Its barriers differed from our DFT code's by a mean 0.004 eV (0.6% of their mean size), and by at most 0.03."], "outcome": "The top is a saddle that was converged on DFT's forces, with a negative curvature along its mode. DFT relaxations from its two sides gave the structures before and after it. Those could stop at 0.05 eV/Å, so either may be a shelf and no true minimum.", "top_above_the_reactants_eV": {"rev-vdW-DF2": 0.41, "r²SCAN+rVV10": 0.44, "optB88-vdW": 0.46, "RPBE": 0.44, "range": "0.05 eV, 11% of their mean size (0.05 eV without RPBE)"}, "top_above_the_free_molecule_eV": {"rev-vdW-DF2": -2.17, "r²SCAN+rVV10": -2.45, "optB88-vdW": -1.96, "RPBE": -1.02, "range": "1.43 eV, 75% of their mean size (0.49 eV without RPBE)", "signs": "agree"}, "reaction_energy_eV": {"rev-vdW-DF2": -0.5, "r²SCAN+rVV10": -0.56, "optB88-vdW": -0.38, "RPBE": -0.44, "range": "0.18 eV, 38% of their mean size (0.18 eV without RPBE)", "signs": "agree"}, "rates": {"about": "By transition-state theory, at kT/h over the highest in free energy of the top and the two sides, with no tunnelling, diffusion or count of equivalent paths. Where two fragments meet, a constant is per site, and is to be multiplied by both coverages. The adsorbate's atoms vibrate harmonically on a rigid slab, with imaginary modes and those under 50 cm⁻¹ raised to that, which understates the entropy of what is loosely bound.", "°C": [200, 300, 400], "forward": {"rev-vdW-DF2_zero_point_change_to_the_top_eV": -0.12, "rev-vdW-DF2_prefactor_over_the_top_at_300_°C_per_s": "6.1e+12", "log10_rate_constant_per_s": {"rev-vdW-DF2": [9.6, 10.2, 10.7], "r²SCAN+rVV10": [9.4, 10.0, 10.5], "optB88-vdW": [9.1, 9.8, 10.3], "RPBE": [9.3, 10.0, 10.4], "range": [0.5, 0.4, 0.4], "range_without_RPBE": [0.5, 0.4, 0.4]}}, "backward": {"rev-vdW-DF2_zero_point_change_to_the_top_eV": 0.0, "rev-vdW-DF2_prefactor_over_the_top_at_300_°C_per_s": "8.7e+12", "log10_rate_constant_per_s": {"rev-vdW-DF2": [3.2, 4.9, 6.1], "r²SCAN+rVV10": [2.2, 4.1, 5.5], "optB88-vdW": [3.9, 5.5, 6.7], "RPBE": [3.5, 5.2, 6.3], "range": [1.7, 1.4, 1.2], "range_without_RPBE": [1.7, 1.4, 1.2]}}, "from_the_gas": {"about": "Of an ideal gas that is trapped at every collision, and then either leaves or takes this step, on 15 sites a nm².", "collisions_per_site_and_s_at_10_Pa": [13000.0, 12000.0, 11000.0], "log10_chance_per_collision": {"rev-vdW-DF2": [0.0, 0.0, 0.0], "r²SCAN+rVV10": [0.0, 0.0, 0.0], "optB88-vdW": [0.0, 0.0, 0.0], "RPBE": [0.0, 0.0, 0.0], "range": [0.0, 0.0, 0.0], "range_without_RPBE": [0.0, 0.0, 0.0]}}}, "in_rev-vdW-DF2": {"apart": {"CH2CCH2*": "C to 1 Ru (×2); C to 2 Ru", "CH2CCH*": "C to 3 Ru (×2); C to 1 Ru", "H*": "H to 3 Ru"}, "along_the_path": {"before": {"eV_against_the_top_on_the_structures_mesh": -0.41, "parting_C1–H2_Å": 1.14, "bonded": "C to 1 Ru (×2); C to 2 Ru"}, "top": {"eV_against_the_top_on_the_structures_mesh": 0.0, "parting_C1–H2_Å": 1.62, "bonded": "C to 2 Ru (×2); H to 1 Ru; C to 1 Ru"}, "after": {"eV_against_the_top_on_the_structures_mesh": -0.85, "parting_C1–H2_Å": 3.2, "bonded": "C to 3 Ru (×2); H to 3 Ru; C to 1 Ru"}}, "at_the_top": {"bonds_to_the_slab_Å": {"C1–Ru(s)": [2.14, 2.17], "H2–Ru(s)": [1.66], "C4–Ru(s)": [2.03, 2.27], "C5–Ru(s)": [2.21]}, "own_bonds_Å": {"C1–H3": 1.1, "C1–C4": 1.42, "C4–C5": 1.45, "C5–H6": 1.1, "C5–H7": 1.1}, "bader_charge_e": -0.58, "bader_charges_e": {"C1": -0.27, "H2": -0.04, "H3": 0.07, "C4": -0.27, "C5": -0.14, "H6": 0.04, "H7": 0.03}, "work_function_eV": {"clean": 5.3, "with_it": 4.89}, "d_band_centre_of_the_bonded_atoms_when_clean_eV": -1.46, "largest_move_of_a_slab_atom_Å": 0.14, "wavenumbers_cm-1": "834i 143 192 283 343 403 469 484 585 598 827 893 919 1024 1095 1286 1392 1832 2950 3009 3025", "structure_Å": "C1 0.00 0.00 1.74; H2 -0.76 1.43 1.78; H3 -0.51 -0.40 2.63; C4 1.41 0.04 1.62; C5 2.49 -0.76 2.16; H6 3.34 -0.21 2.59; H7 2.22 -1.65 2.75; Ru(s) -0.90 1.16 0.14; Ru(s) 0.38 -1.17 0.00; Ru(s) 1.79 1.23 0.01; Ru(s) 3.14 -1.19 0.09"}}, "notes": ["No barrier was sought between the gas and its adsorbed state."], "run_times": ["a search for a fragment's poses with the learned potential PET-MAD (71 atoms): 126 s on 16 vCPUs (AMD EPYC).", "a search for a step's saddles with the learned potential PET-MAD (71 atoms): 325 s on 16 vCPUs (AMD EPYC).", "rev-vdW-DF2 search for a saddle and its ends in our DFT code, with the learned potential PET-MAD choosing the steps, 2 runs (71 atoms): 274 to 503 s each on 16 vCPUs (AMD EPYC).", "rev-vdW-DF2 relaxation of a slab in our DFT code (64 atoms): 29 s on 16 vCPUs (AMD EPYC).", "rev-vdW-DF2 single point on a slab in our DFT code, with a search for lower electronic states, 3 runs (64 to 71 atoms): 16 to 310 s each on 16 vCPUs (AMD EPYC).", "r²SCAN+rVV10 single point on a slab in our DFT code, with a search for lower electronic states, 2 runs (64 to 71 atoms): 129 to 130 s each on 16 vCPUs (AMD EPYC).", "optB88-vdW single point on a slab in our DFT code, with a search for lower electronic states, 2 runs (64 to 71 atoms): 32 to 38 s each on 16 vCPUs (AMD EPYC).", "RPBE single point on a slab in our DFT code, with a search for lower electronic states, 2 runs (64 to 71 atoms): 24 to 41 s each on 16 vCPUs (AMD EPYC).", "searches for saddles and their ends with a learned potential, and not DFT (71 atoms): 14 s on one shared H100.", "rev-vdW-DF2 force constants of an adsorbate by finite differences in our DFT code, 2 runs (71 atoms): 197 to 280 s each on 16 vCPUs (AMD EPYC)."]}